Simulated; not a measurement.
{"formula": "MgMn2Pt9", "space_group": "P4/mmm", "property": "magnetic ground state among collinear orders", "method": {"name": "r²SCAN", "program": "dft", "known_error": "On metals of V to Ni other than oxides and halides in our tests, it told rightly whether a magnet has a net moment or is an antiferromagnet in 82 of 96, made strong magnets' net moments 14% too large on average, and gave moments to 13 of 22 that have no magnetic order. Its competing phases and elements may have used any of our builds. Put on one zero, their energies agreed within 0.13 meV per atom in nine of ten, but about one magnetic run in fifty ended in another state."}, "notes": ["The moments are spins alone, and a site's is that within a sphere whose radius is about 0.4 of its atom's shortest bond.", "A label such as Pt2 counts that element's sites, in the structure's order.", "The values with spin–orbit coupling rest on a further run, with no atom moved and the spins started along c. All the others leave it out.", "Plain r²SCAN's moments in the antiferromagnetic metals that we tested were about right where the measured ones are large, but 1 to 2 μB too high where those are about 2 μB or less. Plain r²SCAN also gives moments, small or large, to many metals that have no magnetic order."], "caution": "Some of these results are doubtful; see the notes after them.", "values": {"magnetic_order": "antiferromagnetic", "kind_of_order_is_decided_in_this_method": false, "net_moment_μB_per_formula_unit": 0.0, "site_moments_μB": {"Mn": [4.05, -4.05], "Pt2": [0.22, -0.22], "Pt3": [0.2, -0.2], "Pt4": [0.1, -0.1]}, "with_spin_orbit": {"sizes_of_spin_moments_μB": {"Mn": 4.04, "Pt": {"from": 0.0, "to": 0.19}}}, "without_it_on_the_same_k_points": {"sizes_of_spin_moments_μB": {"Mn": 4.05, "Pt": {"from": 0.0, "to": 0.21}}}, "list_of_orders": [{"order": "parallel spins", "energy_meV_per_magnetic_atom": 0}, {"order": "the ground state's order (spins opposed in none of the Mn–Mn pairs at 3.91 Å, none at 5.53 Å and all at 7.85 Å)", "energy_meV_per_magnetic_atom": 1.3}, {"order": "spins opposed in 1/5 of the Mn–Mn pairs at 3.91 Å, 3/8 at 5.53 Å and none at 7.85 Å", "energy_meV_per_magnetic_atom": 18.9}, {"order": "spins opposed in 3/5 of the Mn–Mn pairs at 3.91 Å, 3/4 at 5.53 Å and all at 7.85 Å", "energy_meV_per_magnetic_atom": 30}, {"order": "spins opposed in all of the Mn–Mn pairs at 3.91 Å, none at 5.53 Å and none at 7.85 Å", "energy_meV_per_magnetic_atom": 171}]}, "structure": {"cell": {"a": 3.916, "c": 11.744}, "sites": [["Mg", "1a", 0, 0, 0], ["Mn", "2g", 0, 0, 0.3339], ["Pt", "1c", 0.5, 0.5, 0], ["Pt", "2e", 0, 0.5, 0.5], ["Pt", "2h", 0.5, 0.5, 0.3337], ["Pt", "4i", 0, 0.5, 0.1684]], "relaxed_in": "r²SCAN", "starting_structure": "a calculated one from the Alexandria database"}, "ground_state": {"method": "r²SCAN", "program": "dft", "energy_above_hull_meV_per_atom": 0}, "notes_on_the_results": {"notes": ["By their coarse meshes of k-points, the list's energies can be several meV off.", "The magnetic order is undecided, since the lowest states are too close to rank with confidence. One of them has a net moment of 9.0 μB per formula unit, and the values are for another. Spins are parallel out to 6.77 Å, and opposed in 1/5 of the Mn–Mn pairs at 7.83 Å and in 1/4 at 8.76 Å. The spins form (001) layers 3.9 to 7.8 Å apart, two up and two down.", "This is the lowest state found from 13 collinear starts. The list's distances and energies, per Mn, are from rougher runs with fewer k-points, on the structure relaxed from parallel spins. With the two compared states relaxed and with the full k-points, this state lies 1.5 meV per Mn below parallel spins. The list leaves out further states, from +31 up."]}}